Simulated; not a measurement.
{"material": "amorphous Ge₂₀P₁₀Se₅₂Te₁₈", "nominal_atomic_percent": {"Ge": 20.0, "P": 10.0, "Se": 52.0, "Te": 18.0}, "how_its_cells_were_made": "A learned potential (a NEP) cooled 6 melts of about 100 atoms (starting temperature 1200 K) at 0.7 K/ps, under 0.3 GPa, and another, PET-MAD, annealed them. VASP, in r²SCAN+rVV10 without spin, then relaxed each glass's atoms and volume at 0 K. The melts were cooled under a load, which was chosen to bring six trial glasses near their measured densities. So fast a quench leaves more disorder than a real glass has, and the composition may really crystallise or unmix.", "cells": 6, "density": {"method": "The volume that VASP's r²SCAN+rVV10 gave after the learned potential's quench.", "known_error": "It was about 4% under the measured density in 32 chalcogenide glasses and films.", "g_per_cm3": 4.36}, "thermal_conductivity": {"method": "Calculated by the harmonic theory of Allen and Feldman, in r²SCAN+rVV10 without spin, by our plane-wave PAW DFT code. That relaxed each cell's atoms again at its volume, to 0.003 eV/Å, and found its force constants by perturbation theory, at 300 eV and Γ. They were interpolated to 4×4×4 wavevectors, with the long-ranged forces of the Born charges. A mode's diffusivity sums its couplings to the others by the heat flux, and we gave that sum's delta function a Gaussian's standard deviation of 0.38 to 0.39 meV, which is four spacings of the lower half of the modes. The modes have Bose–Einstein statistics, and the structure is frozen at every temperature. Anharmonicity, the long free paths of sound waves, any electrons' heat and a film's interfaces are left out.", "known_error": "It usually reads low, and it failed its check on changes. For about 35 chalcogenide glasses and films at room temperature, it gave a median of about 0.75 of the measured value, and 0.6 to 1.15 for eight in ten. Most bulk selenides read about 0.7, as did Ge₂Sb₂Te₅, the best-measured film, while one laboratory's films and two Te-rich glasses mostly read high. It followed the changes among bulk Ge–Ga–Se glasses, but among like tellurides it did worse than assuming none. Other temperatures are unchecked, and many such glasses soften or crystallise below 600 K.", "numerical_tests": "In tests on about ten chalcogenide cells, another k-point moved the value at 300 K by up to 4%, and the recommended 500 eV by about 1% at most. Leaving out the Born charges' forces lowered it by 2 to 6%. VASP's force constants, with our own sum, gave 7% more in one cell. Twice the atoms moved GeSe₂'s by −1 ± 3%.", "at_300_k_w_per_m_k": 0.13, "its_standard_error_over_the_cells": 0.002, "by_cell_at_300_k_w_per_m_k": {"1": 0.124, "2": 0.135, "3": 0.125, "4": 0.129, "5": 0.133, "6": 0.133}, "thermal_diffusivity_at_300_k_mm2_per_s": 0.104, "by_temperature_w_per_m_k": {"100 K": 0.118, "150 K": 0.125, "200 K": 0.128, "250 K": 0.129, "300 K": 0.13, "400 K": 0.131, "500 K": 0.131, "600 K": 0.132}}, "minimum_thermal_conductivity": {"method": "Cahill and Pohl's formula, for comparison, with the speeds of sound from Voigt's averages of VASP's r²SCAN+rVV10 elastic constants. For those a learned potential proposed how the ions follow a strain.", "known_error": "It reads high. For about 35 chalcogenides, the value at 300 K was a median 1.3 times the measured one, and 1.1 to 2.1 for eight in ten. Such cells' Young's moduli average about 14% under the measured ones, so the speeds are probably a little low.", "longitudinal_and_transverse_speeds_km_per_s": [2.23, 1.23], "at_300_k_w_per_m_k": 0.26, "at_high_temperature_w_per_m_k": 0.26}, "thermodynamics": {"method": "Our harmonic sums over the same r²SCAN+rVV10 modes of our DFT code, at constant volume.", "known_error": "They weren't checked against measurements. They leave out anharmonicity, expansion, the glass transition and the configurational entropy.", "heat_capacity_j_per_g_k": {"100 K": 0.207, "150 K": 0.247, "200 K": 0.268, "250 K": 0.28, "300 K": 0.287, "400 K": 0.295, "500 K": 0.299, "600 K": 0.301}, "vibrational_entropy_at_300_k_j_per_k_and_mole_of_atoms": 40.9, "zero_point_energy_mev_per_atom": 28.2}, "vibrations": {"method": "Our sums over the same harmonic r²SCAN+rVV10 modes and Allen–Feldman diffusivities of our DFT code, with the cells pooled. A participation ratio is 1 where all atoms share a mode's energy equally.", "known_error": "They weren't checked against measurements. In four cells of various glasses, VASP's wavenumbers agreed within about 5 cm⁻¹ (root mean square). So small a cell describes the lowest band poorly, and overstates a localised mode's participation ratio.", "columns": ["per cent of the modes", "their mean diffusivity in mm²/s", "per cent of the conductivity at 300 K", "their mean participation ratio at Γ", "per cent of the infrared intensity at Γ, by the Born charges of every cell"], "by_wavenumber_per_cm": {"0 to 50": [17.1, 0.277, 48.3, 0.4, 1.5], "50 to 100": [26.6, 0.138, 37.2, 0.4, 5.8], "100 to 150": [14.0, 0.055, 7.7, 0.27, 6.4], "150 to 200": [9.2, 0.012, 1.1, 0.1, 6.9], "200 to 250": [9.8, 0.013, 1.2, 0.08, 23.7], "250 to 300": [13.0, 0.032, 3.6, 0.13, 38.6], "300 to 350": [6.2, 0.015, 0.8, 0.07, 10.6], "350 to 400": [3.0, 0.003, 0.1, 0.03, 4.6], "400 to 450": [0.9, 0.001, 0.0, 0.03, 1.1], "450 to 500": [0.2, 0.001, 0.0, 0.02, 0.7]}}, "dielectric_response": {"method": "Perturbation theory in r²SCAN+rVV10 by our DFT code, on one shifted k-point, with the ions' part from the harmonic modes at Γ. One soft mode can dominate that part in a cell, so these are medians over every cell.", "known_error": "These weren't checked against measurements, and defect levels in a quenched cell's gap can inflate them. In 99 chalcogenide cells the electronic constant was a median 6% above that of a method in VASP, and the static one 9%. In cells 1, 2, 5 and 6, the program warned that the k-points may be too few for this response.", "electronic_dielectric_constant": 8.24, "static_dielectric_constant": 11.2, "mean_born_charges_e": {"Ge": 2.42, "P": 0.92, "Se": -1.15, "Te": 0.2}}, "run_times": ["r²SCAN+rVV10 relaxation, perturbation theory with a field and Allen–Feldman sums in our DFT code, 6 runs (100 atoms): 913 to 1,129 s each on 16 vCPUs (AMD EPYC)."]}